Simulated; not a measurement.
{"formula": "Mg2ZrPd9", "space_group": "P4/mmm", "property": "plasma frequency and Fermi velocity", "method": {"name": "r²SCAN", "program": "The DFT code and BoltzTraP2 26.3.1", "known_error": "In our tests on 28 metals, its plasma frequencies missed the measured ones by 13% in the median and were mostly too high, most of all in the magnets Fe and FeSn, at 1.7 and 2.6 times the measured."}, "notes": ["BoltzTraP2 interpolated the bands from 5000 irreducible k-points. The sums over the Fermi surface are at 300 K, without spin–orbit coupling. The plasma frequency is Drude's, unscreened. All electrons are taken to have one mean free path λ, which isn't calculated. Correlations that make electrons heavier are left out."], "values": {"plasma_frequency_eV": 4.34, "rms_fermi_velocity_1e5_m_per_s": 3.67, "resistivity_times_mean_free_path_1e-16_ohm_m2": 11.8, "lowest_plasma_frequency_eV": 3.39, "highest_plasma_frequency_eV": 4.74, "resistivity_times_mean_free_path_along_best_axis_1e-16_ohm_m2": 10.5, "resistivity_times_mean_free_path_along_worst_axis_1e-16_ohm_m2": 15.7}, "structure": {"cell": {"a": 3.964, "c": 11.834}, "sites": [["Mg", "2g", 0, 0, 0.3376], ["Zr", "1a", 0, 0, 0], ["Pd", "1c", 0.5, 0.5, 0], ["Pd", "2e", 0, 0.5, 0.5], ["Pd", "2h", 0.5, 0.5, 0.3329], ["Pd", "4i", 0, 0.5, 0.1678]], "relaxed_in": "r²SCAN", "starting_structure": "a calculated one from the Alexandria database"}, "ground_state": {"method": "r²SCAN", "program": "dft", "energy_above_hull_meV_per_atom": 13, "magnetic_order": "none"}, "notes_on_the_results": {"notes": ["The plasma frequency is 4.74 eV in the ab plane and 3.39 along c, with a root mean square of 4.34. On their own k-mesh, these sums have 0.83 states per eV and atom at the Fermi level.", "The resistivity times λ is 10.5 × 10⁻¹⁶ Ω m² in the ab plane and 15.7 along c, with a harmonic mean of 11.8."]}, "run_times": {"this_property": ["r²SCAN single point with band energies (12 atoms, 256 k-points, bands at 56 k-points): 28 s on 4 vCPUs (AMD EPYC).", "r²SCAN single point with band energies, 17 runs (12 atoms, 256 k-points): from 12 s (bands at 126 k-points) to 37 s (bands at 320 k-points) on 16 vCPUs (AMD EPYC), summing to 7.0 min.", "BoltzTraP2, band interpolation and Boltzmann transport, 5 runs (12 atoms, 9 bands): from 6 s (56 irreducible k-points) to 27 s (1,800 irreducible k-points) on 4 vCPUs (AMD EPYC), summing to 56 s.", "BoltzTraP2, band interpolation and Boltzmann transport (12 atoms, 9 bands, 5,000 irreducible k-points): 4.4 min on 32 vCPUs (AMD EPYC).", "Together these used 4.3 vCPU-hours."]}}